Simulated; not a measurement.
{"formula": "Ca4LaO(BO3)3", "space_group": "Cm", "property": "refractive index and optical absorption", "method": {"name": "r²SCAN by independent particles, moved to HSE06's gap, without excitons, local fields, phonons or spin–orbit coupling", "program": "dft", "known_error": "In our tests on 54 crystals with direct gaps over 1.2 eV, it missed the refractive index measured below the gap by 3% on average, while Abbe numbers were about a quarter too high, and absorption near the edge was often only half the measured."}, "notes": ["r²SCAN misplaces the f levels of La, so the transitions from or to them are unreliable.", "The onsets share the error of HSE06's gap. In our tests on 19 crystals other than halides to which it gave over 6 eV, HSE06 missed the measured gap, mostly an edge of absorption, by 0.65 eV on average, and was usually too narrow.", "The remaining notes are on the crystal's structure and ground state.", "The gap in r²SCAN is typically 20 to 30% too narrow, by our tests."], "structure": {"cell": {"a": 8.147, "b": 16.047, "c": 3.628, "beta": 101.41}, "sites": [["Ca", "4b", 0, 0.1144, 0], ["Ca", "4b", 0.1287, 0.3186, 0.3379], ["La", "2a", 0.3533, 0, 0.6652], ["B", "2a", 0.7411, 0, 0.3764], ["B", "4b", 0.3129, 0.1958, 0.7577], ["O", "2a", 0.1734, 0, 0.0819], ["O", "2a", 0.5682, 0, 0.279], ["O", "4b", 0.1601, 0.1688, 0.5587], ["O", "4b", 0.3221, 0.2706, 0.9453], ["O", "4b", 0.326, 0.4252, 0.4247], ["O", "4b", 0.4554, 0.1485, 0.7629]], "relaxed_in": "r²SCAN", "starting_structure": "a measured one from the Crystallography Open Database"}, "values": {"refractive_index_at_long_wavelengths": 1.72, "electronic_permittivity": 2.95, "refractive_index_at_589_nm": 1.74, "refractive_index_at_589_nm_by_polarisation": {"at 15° from c": 1.72, "along b": 1.73, "at 27° from a": 1.75}, "birefringence_at_long_wavelengths": 0.029, "birefringence_at_589_nm": 0.03, "abbe_number": 56, "onset_of_direct_absorption_at_1_per_μm_eV": 6.77, "onset_above_band_gap_eV": 0.71, "onset_of_direct_absorption_at_10_per_μm_eV": 7.12, "direct_absorption_at_589_nm_per_μm": 0, "efficiency_of_an_ideal_solar_cell_0.5_μm_thick_by_direct_absorption_percent": 0.0}, "ground_state": {"method": "r²SCAN", "program": "dft", "energy_above_hull_meV_per_atom": 1, "magnetic_order": "none"}, "notes_on_the_results": {"notes": ["Every transition is moved up by 1.11 eV, which makes the least direct gap 6.06 eV, as in HSE06. That is also its band gap.", "The transition across r²SCAN's least direct gap, at Γ, is weak: its Kane energy 2|p|²/m is 0.02 eV, as a mean over polarisations. The first transition at that point whose mean Kane energy is 1 eV or more lies 0.96 eV higher.", "Direct absorption that is under 1 per μm, but can still matter in a thick piece, begins at the least direct gap of 6.06 eV.", "Some polarisation reaches 1 per μm at 6.71 eV, and at 6.83 eV all of them do, a spread of 0.11 eV.", "Up to 13 eV, the mean ε₂, smoothed, has peaks of 3.9 at 9.6 eV and 3.8 at 11.8 eV."]}, "run_times": {"this_property": ["HSE06 single point (18 atoms, 24 k-points): 29 s on 16 vCPUs (AMD EPYC).", "r²SCAN single point with independent-particle optics, 2 runs (18 atoms, 81 k-points): 22 s (1 k-point for the optics, 66 empty bands) and 7.0 min (84 empty bands) on 4 vCPUs (AMD EPYC).", "Together these used 37 vCPU-minutes."]}}